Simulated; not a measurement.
{"formula": "AlTe", "space_group": "Fmm2", "property": "effective masses", "method": {"name": "r²SCAN+rVV10 without spin–orbit coupling or phonons, as the bare bands' conductivity masses, averaged over each edge's carriers at 300 K", "program": "The DFT code and BoltzTraP2 26.3.1", "known_error": "In our tests against HSE06 with spin–orbit coupling, r²SCAN's mean masses were 8% off for the electrons of 12 semiconductors and 13% off for the holes of nine, which were mostly too light."}, "notes": ["The layers lie in the ac plane.", "A carrier's mass is the harmonic mean over directions.", "The distance to the next band is the least at one k-point, among the states within 0.1 eV of the edge.", "Spin–orbit coupling on its heavy atoms can change the masses markedly.", "Coordinates of k are in the reciprocal axes of the conventional cell.", "The remaining notes are on the crystal's structure and ground state.", "Without spin–orbit coupling, a narrow gap in r²SCAN+rVV10 of a compound of Sb, Te, Hg or Tl can be too wide as well as too narrow."], "structure": {"cell": {"a": 4.092, "b": 17.608, "c": 7.044}, "sites": [["Al", "8c", 0, 0.0728, 0], ["Te", "8c", 0, 0.1448, 0.3341]], "relaxed_in": "r²SCAN+rVV10", "starting_structure": "a calculated one from the Alexandria database"}, "values": {"electron_mass_mₑ": 0.38, "electron_masses_by_direction_mₑ": {"along a": 0.2, "along b": 0.45, "along c": 1.5}, "electron_mass_within_layers_mₑ": 0.35, "electron_density_of_states_mass_mₑ": 0.57, "effective_density_of_conduction_states_at_300_K_per_cm3": 1.1e+19, "conduction_bottom_at": "zone-boundary point k = (0, 0, 1)", "distance_to_the_next_conduction_band_eV": 0.68, "hole_mass_mₑ": 0.44, "hole_masses_by_direction_mₑ": {"along b": 0.18, "along a": 1.3, "along c": 2.7}, "hole_mass_within_layers_mₑ": 1.8, "hole_density_of_states_mass_mₑ": 0.97, "effective_density_of_valence_states_at_300_K_per_cm3": 2.4e+19, "valence_top_at": "zone-boundary point k = (0, 1, 0)", "distance_to_the_next_valence_band_eV": 1.0}, "ground_state": {"method": "r²SCAN+rVV10", "program": "dft", "energy_above_hull_meV_per_atom": 6, "magnetic_order": "none"}, "notes_on_the_results": {"notes": ["The remaining notes are on the crystal's structure and ground state.", "The crystal's relaxation began in space group C2 with 4 atoms in the primitive cell, and ended within 0.03 Å of the higher symmetry of space group Fmm2."]}, "run_times": {"this_property": ["r²SCAN+rVV10 single point with band energies, 4 runs (4 atoms, 80 k-points): from 8 s (bands at 78 k-points) to 21 s (bands at 257 k-points) on 4 vCPUs (AMD EPYC), summing to 61 s.", "r²SCAN+rVV10 single point with band energies, 2 runs (4 atoms, 80 k-points, bands at 320 k-points): 7 s each on 16 vCPUs (AMD EPYC).", "BoltzTraP2, band interpolation and Boltzmann transport (4 atoms, 3 bands, 664 irreducible k-points): 27 s on 4 vCPUs (AMD EPYC).", "Together these used 9.6 vCPU-minutes."]}}